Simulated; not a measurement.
{"formula": "FeSnSbO6", "space_group": "P-31c", "property": "altermagnetism and spin splitting", "method": {"name": "r²SCAN+U (U = 2.5 eV on Fe)", "program": "dft", "known_error": "Its classing of a given order agreed with a second analysis for all 137 antiferromagnets in our tests, and r²SCAN overstated the largest splitting by 40% in the one metal that we set against photoemission (Yang et al., arXiv:2405.12575)."}, "notes": ["In the calculated order, spins are opposed in all of the Fe–Fe pairs at 4.38 Å and in none at 5.19 Å. The real crystal's pattern can be another.", "The remaining notes are on the crystal's structure and ground state.", "In our tests on oxides, the gap in r²SCAN with a U missed measured ones by 0.5 eV on average, and was about as often too wide as too narrow.", "r²SCAN+U can choose the wrong magnetic order, or give one to a crystal that really has none."], "values": {"is_altermagnet": true, "largest_spin_moment_within_a_sphere_μB": 4.1, "wave_type": "g", "mean_splitting_in_the_top_1_eV_of_filled_states_eV": 0.019, "mean_splitting_in_the_bottom_1_eV_of_empty_states_eV": 0.005, "largest_splitting_in_those_filled_states_eV": 0.128, "is_clearly_below_other_sorts_of_order": true, "best_other_order_less_best_altermagnet_meV_per_magnetic_atom": 6.4}, "structure": {"cell": {"a": 5.193, "c": 8.752}, "sites": [["Fe", "2b", 0, 0, 0], ["Sn", "2c", "1/3", "2/3", 0.25], ["Sb", "2d", "2/3", "1/3", 0.25], ["O", "12i", 0.0108, 0.3428, 0.6274]], "relaxed_in": "r²SCAN+U (U = 2.5 eV on Fe)", "starting_structure": "a calculated one from the Alexandria database"}, "ground_state": {"method": "r²SCAN+U", "program": "dft", "energy_above_hull_meV_per_atom": 122, "magnetic_order": "antiferromagnetic"}, "notes_on_the_results": {"notes": ["It is an altermagnet, of g-wave type. No translation or inversion takes one spin's atoms to the other's, but a twofold rotation does. So the two spins' bands are split, with a sign that changes across four surfaces through Γ. Of the orders that were searched, the best that isn't an altermagnet lies 6.4 meV per Fe higher. That compares the best order of each sort on the structure and k-points of the search's rougher runs, and so leaves out what each gains by relaxing. An order that alternates from cell to cell is no altermagnet. For each of the 3 distinct ways to double the cell, the one that is most like this order was also run, with no atom moved from this order's own relaxed structure. The lowest of those, which alternates across the (101) planes, lies 8.1 meV per Fe higher. The energy that is given for the best other order counts the lowest of the doubled cells too.", "The splittings leave out spin–orbit coupling, and are between each band and the same band of the other spin at its k-point. A mean splitting is over a mesh of 1,009 k-points that is skewed to keep off the planes where symmetry allows no splitting. The largest splitting found in the top 1 eV of the filled states is 0.13 eV, between −0.92 and −0.79 eV from the valence top, at a point near k = (0.33, −0.07, 0.32). Bands are paired in order of energy, which understates a splitting where they cross. Here k is in the reciprocal axes of the conventional cell.", "The remaining notes are on the crystal's structure and ground state.", "The crystal lies 122 meV per atom above another structure of this formula, one built by analogy with a form of CrSnSbO₆, in space group P4_2nm."]}, "run_times": {"this_property": ["r²SCAN+U single point with band energies (18 atoms, 245 k-points, bands at 504 k-points, spin-polarised): 70 s on 16 vCPUs (Intel Xeon).", "r²SCAN+U single point, 4 runs (spin-polarised): from 10 s (18 atoms, 144 k-points) to 56 s (36 atoms, 72 k-points) on 16 vCPUs, summing to 1.9 min.", "Together these used 49 vCPU-minutes."]}}